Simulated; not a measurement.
{"formula": "HgZnS2", "space_group": "P-4m2", "property": "point defect", "of": {"defect": "Hg on Zn's site"}, "method": {"name": "r²SCAN supercell at one k-point, searched from several starting structures in PBEsol, corrected for its size, and set against HSE06's band edges", "program": "VASP 6.6.1, with our DFT code for the band edges and the permittivity, and pydefect 0.10.1 for the correction"}, "notes": ["Charges from +2 to −2 were calculated, in a supercell of 48 atoms whose images lie 10.6 Å apart. There, at one mean-value k-point, away from Γ, VASP relaxed 16 defect structures with PBEsol, and then, with r²SCAN, the best at each charge that the defect held. A relaxation stops, often at its first step in the second functional, once it is predicted to gain under 4 meV more in the first or 8 meV in the second, and that gain is counted. One that runs out of steps may have up to 50 meV left. The size correction (after Kumagai and Oba) uses a static permittivity of 11.9 to 17.4 by axis."], "caution": "Some of these results are doubtful; see the notes after them.", "values": {"host_band_gap_eV": 1.54, "stable_charges": [0], "transition_levels": [], "formation_energy_with_fermi_level_at_valence_band_top_eV": {"+2": 0.49, "+1": 0.44, "0": 0.09}, "formation_energy_with_fermi_level_in_mid_gap_eV": 0.09, "growth_for_these_energies": {"favours_the_defect": "most", "chemical_potentials_from_elements_at_0_K_eV": {"Hg": 0.0, "Zn": -1.48}, "in_equilibrium_with": ["the phases into which the crystal would decompose, in its place", "solid HgS from the Materials Project", "solid ZnS from the Materials Project"]}}, "structure": {"cell": {"a": 3.963, "c": 5.744}, "sites": [["Hg", "1a", 0, 0, 0], ["Zn", "1c", 0.5, 0.5, 0.5], ["S", "2g", 0, 0.5, 0.28]], "relaxed_in": "r²SCAN", "starting_structure": "a calculated one from the Open Quantum Materials Database"}, "ground_state": {"method": "r²SCAN", "program": "our DFT code", "energy_above_hull_meV_per_atom": 34, "magnetic_order": "none"}, "notes_on_the_results": {"notes": ["Aligned by the mean electrostatic potential, HSE06's valence-band top lies 0.38 eV below r²SCAN's, and its conduction-band bottom 0.24 eV above r²SCAN's, whose gap is 0.91 eV with the supercell's settings. These values leave out spin–orbit coupling, which narrows the ground state's gap by 0.02 eV. Unless it is said below, a deep level stays put while those edges move, so its depth changes by that edge's shift.", "The defect is neutral at every Fermi level, with no level in the gap. No positive state was found to be stable in the gap (though the crossing (+1/0) lies only 0.35 eV inside the valence band).", "At a charge of 0, it has 4 S at 2.54 Å, where Zn had 4 S at 2.35 Å.", "At a charge of +2 it or the atoms near it can rearrange, but the best such structure that was found misses being stable by 0.40 eV where it comes nearest: it has 4 S at 2.37 to 2.88 Å, where Zn had 4 S at 2.35 Å, and lies 1.1 Å off the site, and 2 S atoms have moved 0.8 to 0.9 Å off their sites, and two S have formed a bond of 2.12 Å.", "These energies put the crystal 34 meV per atom above its competing phases of other formulas, so it is taken as level with them, which narrows the chemical potentials' range or fixes them.", "At a charge of +1, where it isn't stable, the last carriers may be the band's own, which only so small a cell holds near the defect. An electron that might trap itself beside it wasn't sought. Only the nearest neighbours are listed, so longer bonds may be left out.", "The remaining notes are on the crystal's structure and ground state.", "Learned potentials relaxed some other structures of this formula and put them higher, and DFT didn't calculate them, so one may still be lower.", "Without spin–orbit coupling, a narrow gap in r²SCAN of a compound of Sb, Te, Hg or Tl can be too wide as well as too narrow."], "on_the_method": {"known_error": "This sort of defect wasn't checked systematically, but donors' levels deeper than 0.1 eV were 0.4 eV from measured ones on average, and anion vacancies' 0.6 eV; formation energies were 0.5 eV off for Schottky and Frenkel pairs, nearly all in halides, and a like calculation of neutral oxygen vacancies was 0.8 eV off."}}, "run_times": {"this_property": ["Our DFT code, r²SCAN single point (4 atoms, 96 k-points): 6 s on 4 vCPUs (AMD EPYC).", "Our DFT code, HSE06 single point with band energies (4 atoms, 245 k-points, bands at 2 k-points): 23 s on 16 vCPUs (AMD EPYC).", "Our DFT code, r²SCAN single point with band energies (4 atoms, 216 k-points, bands at 4 k-points): 6 s on 4 vCPUs (AMD EPYC).", "Our DFT code, r²SCAN DFPT Γ-point phonons, permittivity and Born charges with their ground state (4 atoms, 256 k-points, 864-point k-mesh for the density and further k-points of its own for the field's response): 69 s on 4 vCPUs (AMD EPYC).", "pydefect, finite-size charge corrections, 15 runs: 2 to 3 s each on 4 vCPUs (AMD EPYC), summing to 31 s.", "Its runs, timed or not, include those on the perfect crystal, and any on an element, but not those behind its hull of competing phases."]}}